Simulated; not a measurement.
{"molecule": "Ga(acac)", "what": "The cross section and rate for the ionisation of (acetylacetonato)gallium by electrons, with its polarisability, in the gas", "formula": "C5H7GaO2", "ligands": {"acac": "acetylacetonato"}, "about": "Each species is calculated as one molecule in vacuum, in its lowest form found. Molecules are chosen to fill series, and some have never been made.", "series": ["The ions of M(acac), in the gas", "The ions of GaX, in the gas", "The ions of GaMeₙ(acac), in the gas", "The ions of Ga(acac)ₙ, in the gas"], "method": {"structure": "The lowest form found of the neutral, a singlet, from starts that the learned potential OrbMol-v2 proposed. It was relaxed in ωB97X-D3(BJ), in PySCF.", "cross_section": "The binary-encounter-Bethe (BEB) model of Kim and Rudd (Phys. Rev. A 50, 3954), a formula with no fitted constant, on the binding and kinetic energies of Hartree–Fock orbitals from PySCF 2.15.1. Those are in def2-TZVP. The level with the largest share (98%) of the orbital that ωB97X-D3(BJ)'s ion lacks is moved to ωB97M-V's vertical ionisation energy, as is any that lies above that, and the others keep Hartree–Fock's energies, which are often too deep. The rates depend strongly on those levels, so they're rougher than the peak. It's the total over all the ions that a collision gives, but leaves out excitation followed by autoionisation. Orbitals of like energies are listed together. Atoms beyond Ne have that basis uncontracted, and SBKJC core potentials, after Huo and Kim (Chem. Phys. Lett. 319, 576). Ionisation from those cores is left out.", "on_G₀W₀'s_levels": "The same sum, on ωB97X-D3(BJ)'s orbitals in that basis, with their binding energies from PySCF's G₀W₀ (density-fitted, by analytic continuation), and with no level moved. Each estimates a band of the photoelectron spectrum, without spin–orbit coupling, though beyond about 20 eV a real band often breaks up into satellites. Levels that DFT puts deeper than 40 eV only keep DFT's energies, and are marked so. A level's make-up is Löwdin's, in the free atoms' orbitals.", "dipole_and_polarisability": "ωB97M-V without its VV10 term, in PySCF, with all electrons in x2c-TZVPPall and diffuse functions. The polarisability is the electronic part alone, from the dipole in small static fields."}, "checks_against_measurements": ["On 13 measured peak cross sections of main-group molecules (etchants, CO2 and halides of Si, Ga, Ge and Sn), BEB on Hartree–Fock's levels is off by a mean of 1.54 Å² (20.6%), and it misses the limits that were set beforehand (20% in values, 50% in their differences, and 85% of those with the right sign). Its mean signed error is -9.8%, and its largest is 3.71 Å². Its differences between related molecules are 38% off, and 10 of the 11 that are clearly not zero have the right sign. On those 13, BEB on G₀W₀'s levels is off by 22.7%, and misses the limits too. On 7 more (alcohols, oxides of nitrogen and C2H2), which are too few to judge, the two are off by 12.5% and 20.6%, or 16.1% and 19.5% with a rough value for SiMe4.", "The rates, and the cross sections away from the peak, aren't checked.", "On 240 measured photoelectron bands up to 20 eV, of 50 small closed-shell molecules with no metal (matched in order), G₀W₀ is off by a mean of 0.24 eV (1.6%) and at most 1.0 eV, which passes the limit of 3% that was set beforehand. On 58 measured first bands of closed shells, many with heavy atoms, G₀W₀ is off by a mean of 0.15 eV (1.3%) and at most 0.5 eV, which passes the limit of 3% that was set beforehand. Radicals' aren't checked.", "On 16 measured polarisabilities (of hydrides, halides, three metallocenes and OsO4), ωB97M-V is off by a mean of 0.31 Å³ (3.6%), which passes the limit of 6% that was set beforehand, as do its trends. It had no case like this one, so this counts as unchecked."], "vertical_ionisation_energy_eV": {"ωB97M-V": 8.65, "PBE0-D3(BJ)": 8.44, "r²SCAN-D4": 8.38, "B2GP-PLYP-D3(BJ)": 8.53, "CCSD(T)": 8.67}, "Hartree–Fock_orbitals_[binding_eV,kinetic_eV,electrons]": [[8.3, 26.0, 2, "moved to the ionisation energy"], [9.4, 36.9, 2], [11.7, 61.8, 2], [13.5, 53.8, 2], [13.9, 49.1, 2], [14.5, 39.1, 2], [15.0, 33.9, 2], [15.5, 28.9, 2], [15.8, 40.6, 2], [16.3, 30.3, 2], [16.5, 46.1, 2], [16.9, 31.7, 2], [18.3, 37.6, 2], [18.6, 53.1, 2], [20.6, 51.4, 2], [22.1, 48.2, 2], [26.2, 37.8, 2], [27.7, 44.2, 2], [29.1, 48.9, 2], [30.9, 349.6, 10], [37.6, 70.9, 4], [122.1, 166.7, 6], [178.1, 88.6, 2], [306.9, 435.9, 10], [559.3, 794.4, 4]], "BEB_cross_section_Å²": {"10 eV": 0.366, "12 eV": 1.09, "15 eV": 2.32, "20 eV": 5.4, "30 eV": 10.4, "50 eV": 15.0, "70 eV": 16.3, "100 eV": 16.2, "200 eV": 13.4, "500 eV": 8.22, "1000 eV": 5.12}, "its_peak": {"eV": 82, "Å²": 16.4}, "BEB_rate_coefficient_for_Maxwellian_electrons_m³_per_s": {"kT = 2 eV": {"value": 5.4e-16, "with_the_methods'_highest_and_lowest_ionisation_energies": [5.3e-16, 6e-16]}, "kT = 3 eV": {"value": 3.6e-15, "with_the_methods'_highest_and_lowest_ionisation_energies": [3.6e-15, 3.9e-15]}, "kT = 5 eV": {"value": 2.1e-14, "with_the_methods'_highest_and_lowest_ionisation_energies": [2.1e-14, 2.2e-14]}, "kT = 10 eV": {"value": 1.1e-13, "with_the_methods'_highest_and_lowest_ionisation_energies": [1.1e-13, 1.1e-13]}}, "on_G₀W₀'s_levels": {"G₀W₀_levels_[binding_eV,kinetic_eV,electrons,make-up]": [[8.5, 32.9, 2, "61% Ga 4s"], [9.0, 41.5, 2, "61% C 2p, 32% O 2p"], [10.0, 65.7, 2, "69% O 2p, 26% C 2p"], [11.8, 56.3, 2, "61% O 2p"], [12.5, 50.1, 2, "59% O 2p, 28% C 2p"], [13.2, 39.1, 2, "43% C 2p, 32% O 2p"], [13.8, 36.1, 2, "59% C 2p, 30% H 1s"], [14.4, 40.7, 2, "49% C 2p"], [14.5, 29.5, 2, "56% C 2p, 36% H 1s"], [14.7, 45.9, 2, "51% C 2p, 33% O 2p"], [15.3, 31.1, 4, "60% C 2p"], [16.4, 36.5, 2, "55% C 2p"], [16.5, 56.4, 2, "40% O 2p, 38% C 2p"], [18.2, 52.4, 2, "44% O 2p"], [19.4, 49.5, 2, "41% C 2p, 27% C 2s"], [22.8, 40.2, 2, "44% C 2s, 30% C 2p"], [24.3, 167.5, 2, "39% Ga 3d, 28% C 2s"], [24.9, 56.1, 2, "52% C 2s, 21% C 2p"], [25.1, 218.8, 2, "58% Ga 3d, 20% C 2s"], [25.3, 350.6, 8, "99% Ga 3d"], [31.6, 70.8, 4, "56% O 2s"], [104.2, 165.6, 6, "100% Ga 3p", "DFT's"], [155.0, 87.9, 2, "100% Ga 3s", "DFT's"], [280.6, 435.5, 10, "99% C 1s", "DFT's"], [522.9, 793.8, 4, "100% O 1s", "DFT's"]], "BEB_cross_section_Å²": {"10 eV": 0.429, "12 eV": 1.28, "15 eV": 2.96, "20 eV": 6.85, "30 eV": 12.6, "50 eV": 17.5, "70 eV": 18.8, "100 eV": 18.6, "200 eV": 15.2, "500 eV": 9.36, "1000 eV": 5.82}, "its_peak": {"eV": 79, "Å²": 18.9}, "BEB_rate_coefficient_for_Maxwellian_electrons_m³_per_s": {"kT = 2 eV": 6.6e-16, "kT = 3 eV": 4.5e-15, "kT = 5 eV": 2.6e-14, "kT = 10 eV": 1.3e-13}, "agreement": "Its first level, at 8.54 eV, is 1% below ωB97M-V's vertical ionisation energy. Its peak is 15% above that on Hartree–Fock's levels, and its rate at kT = 3 eV is 25% above theirs."}, "in_ωB97M-V": {"dipole_moment_D": 3.05, "mean_polarisability_Å³": 15.8}, "atoms_in_ωB97X-D3(BJ)_Å": "Ga 0.000 0.000 0.000; C 2.030 1.102 -3.688; C 1.727 0.288 -2.454; O 0.775 0.728 -1.727; C 2.478 -0.867 -2.177; C 2.267 -1.685 -1.055; C 3.127 -2.906 -0.844; O 1.377 -1.480 -0.163; H 2.279 2.130 -3.384; H 2.856 0.682 -4.278; H 1.124 1.158 -4.309; H 3.269 -1.144 -2.873; H 2.479 -3.795 -0.796; H 3.633 -2.821 0.130; H 3.875 -3.038 -1.637", "run_times": ["ωB97X-D3(BJ) relaxations of a neutral species, with its vibrations, and its single points in four functionals and with spin–orbit coupling, and its ions at that structure, its Hartree–Fock orbitals and its dipole in small fields, in PySCF (15 atoms): 637 s on 8 vCPUs (AMD EPYC).", "ωB97X-D3(BJ) single points of a neutral and its cation, with the neutral's Hartree–Fock orbitals and G0W0 levels, in PySCF (15 atoms): 167 s on 8 vCPUs (Intel Xeon)."]}